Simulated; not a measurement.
{"formula": "In3Se4", "space_group": "R-3m", "property": "shifts of the vibrations at Γ with pressure", "method": {"name": "harmonic modes at Γ, from force constants by displacements in r²SCAN+rVV10, in cells with 2% less and more volume, with the shape and atoms relaxed", "program": "The DFT code, with our own scripts for the modes and their slopes", "known_error": "In our only test on a metal, Sb, the slope was nearly twice the measured one, while in 14 insulators without moments, half of 62 measured slopes, all under 10 cm⁻¹ per GPa, were met within 0.4."}, "notes": ["A Grüneisen parameter is −d ln ν/d ln V, and a slope is that times the frequency over the bulk modulus, both at zero pressure and 0 K.", "Under 50 cm⁻¹ neither a Grüneisen parameter nor a slope counts as a value, since a small error in the forces can change them much.", "In our tests, two codes' Grüneisen parameters differed by up to 0.15 for lines above 170 cm⁻¹, and mostly by up to 0.4 for those from 90 to 150, and none under 90 was compared. For a line near 90 cm⁻¹ that pressure softens fast, they were −5.9 and −4.4.", "The k-points can move a metal's low modes far: in our tests a denser mesh raised one by half in one metal, and made a large imaginary one real in another."], "caution": "Some of these results are doubtful; see the notes after them.", "structure": {"cell": {"a": 3.997, "c": 38.232}, "sites": [["In", "3a", 0, 0, 0], ["In", "6c", 0, 0, 0.4264], ["Se", "6c", 0, 0, 0.1271], ["Se", "6c", 0, 0, 0.2906]], "relaxed_in": "r²SCAN+rVV10", "starting_structure": "a calculated one from the Materials Cloud three-dimensional crystals database, as copied in the data set Massive Atomic Diversity"}, "values": {"highest_mode_slope_cm-1_per_GPa": 2.8, "highest_mode_gruneisen_parameter": 0.51, "least_gruneisen_parameter_of_modes_from_50_cm-1": 0.32, "modes": [{"frequency_cm-1": 33, "symmetry": "Eg", "allowed_in": "Raman", "gruneisen_parameter": null, "slope_cm-1_per_GPa": null, "kinetic_energy_and_motion": "In 60%, Se 40%"}, {"frequency_cm-1": 37, "symmetry": "Eu", "allowed_in": "infrared", "gruneisen_parameter": null, "slope_cm-1_per_GPa": null, "kinetic_energy_and_motion": "Se 59%, In 41%"}, {"frequency_cm-1": 67, "symmetry": "A1g", "allowed_in": "Raman", "gruneisen_parameter": 2.9, "slope_cm-1_per_GPa": 5.3, "kinetic_energy_and_motion": "In 52%, Se 48%"}, {"frequency_cm-1": 105, "symmetry": "Eu", "allowed_in": "infrared", "gruneisen_parameter": 1.5, "slope_cm-1_per_GPa": 4.3, "kinetic_energy_and_motion": "In 66%, Se 34%; stretches In–Se"}, {"frequency_cm-1": 106, "symmetry": "A2u", "allowed_in": "infrared", "gruneisen_parameter": 0.8, "slope_cm-1_per_GPa": 2.4, "kinetic_energy_and_motion": "Se 55%, In 45%"}, {"frequency_cm-1": 110, "symmetry": "Eg", "allowed_in": "Raman", "gruneisen_parameter": 1.3, "slope_cm-1_per_GPa": 3.8, "kinetic_energy_and_motion": "Se 98%; stretches In–Se"}, {"frequency_cm-1": 144, "symmetry": "A1g", "allowed_in": "Raman", "gruneisen_parameter": 1.0, "slope_cm-1_per_GPa": 4.0, "kinetic_energy_and_motion": "Se 96%; stretches In–Se"}, {"frequency_cm-1": 151, "symmetry": "A2u", "allowed_in": "infrared", "gruneisen_parameter": 0.8, "slope_cm-1_per_GPa": 3.2, "kinetic_energy_and_motion": "In 56%, Se 44%; stretches In–Se"}, {"frequency_cm-1": 170, "symmetry": "Eu", "allowed_in": "infrared", "gruneisen_parameter": 0.62, "slope_cm-1_per_GPa": 2.9, "kinetic_energy_and_motion": "Se 60%, In 40%; stretches In–Se"}, {"frequency_cm-1": 173, "symmetry": "Eg", "allowed_in": "Raman", "gruneisen_parameter": 0.91, "slope_cm-1_per_GPa": 4.3, "kinetic_energy_and_motion": "Se 62%, In 38%; stretches In–Se"}, {"frequency_cm-1": 192, "symmetry": "A2u", "allowed_in": "infrared", "gruneisen_parameter": 0.32, "slope_cm-1_per_GPa": 1.7, "kinetic_energy_and_motion": "Se 54%, In 46%"}, {"frequency_cm-1": 201, "symmetry": "A1g", "allowed_in": "Raman", "gruneisen_parameter": 0.51, "slope_cm-1_per_GPa": 2.8, "kinetic_energy_and_motion": "Se 56%, In 44%"}], "bulk_modulus_GPa": 36, "percent_change_of_axes_for_1_percent_of_volume": {"a": 0.17, "c": 0.66}}, "ground_state": {"method": "r²SCAN+rVV10", "program": "dft", "energy_above_hull_meV_per_atom": 11, "magnetic_order": "none"}, "notes_on_the_results": {"notes": ["If it's really a metal, free electrons largely hide the infrared lines.", "A separate calculation of its harmonic spectrum, by frozen waves, found no imaginary mode at its own wavevectors."]}, "run_times": {"this_property": ["r²SCAN+rVV10 relaxation in a fixed cell, 7 runs (7 atoms, 675 k-points): from 8 s (1 step) to 15 s (4 steps) on 16 vCPUs (AMD EPYC), summing to 85 s.", "r²SCAN+rVV10 finite-difference Γ-point phonons with their ground state, 3 runs (7 atoms, 675 k-points): 2.7 to 3.2 min each on 16 vCPUs (AMD EPYC), summing to 8.9 min.", "Together these used 2.7 vCPU-hours."]}}